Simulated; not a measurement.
{"formula": "Li6O(PO4)Cl", "space_group": "F-43m", "property": "electric field gradients and quadrupole couplings", "method": {"name": "r²SCAN", "program": "dft", "known_error": "In our tests on 74 crystals, 83 quadrupole couplings of various elements lay typically 10% from the measured ones, and within 25% four times in five, though small ones can be far off."}, "notes": ["The gradients are for atoms at rest. Vzz is the tensor's principal value of largest size. A coupling is the size of eQVzz/h, for the isotope's tabulated quadrupole moment Q (Stone, IAEA, INDC(NDS)-0833, 2021). A site's number counts its element's sites in the structure's order.", "The remaining notes are on the crystal's structure and ground state.", "The gap in r²SCAN is typically 20 to 30% too narrow, by our tests."], "caution": "Some of these results are doubtful; see the notes after them.", "values": {"sites": {"Li": {"Vzz_1e21_V_per_m2": 0.3, "asymmetry": 0.8, "Vzz_axis": "along ⟨110⟩", "isotope": "7Li", "quadrupole_coupling_size_MHz": 0.293, "highest_NQR_line_MHz": 0.161}, "P": {"Vzz_1e21_V_per_m2": 0.0}, "O1": {"Vzz_1e21_V_per_m2": 0.0}, "O2": {"Vzz_1e21_V_per_m2": 8.32, "asymmetry": 0.0, "isotope": "17O", "quadrupole_coupling_size_MHz": 5.15, "highest_NQR_line_MHz": 1.55}, "Cl": {"Vzz_1e21_V_per_m2": 0.0}}}, "structure": {"cell": {"a": 8.207}, "sites": [["Li", "24f", 0.2334, 0, 0], ["P", "4c", 0.25, 0.25, 0.25], ["O", "4a", 0, 0, 0], ["O", "16e", 0.3586, 0.3586, 0.3586], ["Cl", "4d", 0.75, 0.75, 0.75]], "relaxed_in": "r²SCAN", "starting_structure": "a calculated one from the Materials Project"}, "ground_state": {"method": "r²SCAN", "program": "dft", "energy_above_hull_meV_per_atom": 5, "magnetic_order": "none"}, "notes_on_the_results": {"notes": ["Where the asymmetry is near 1, Vzz's sign and axis say little."]}, "run_times": {"this_property": ["r²SCAN single point with electric field gradients (13 atoms, 7×7×7 k-mesh): 5 s on 4 vCPUs (AMD EPYC)."]}}